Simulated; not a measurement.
{"formula": "LiCaPO4", "space_group": "P31c", "property": "band gap under pressure", "method": {"name": "r²SCAN, from cells of slightly less and more volume with the shape and atoms relaxed, at 0 K", "program": "dft", "known_error": "In our tests of r²SCAN on nine mostly stiff crystals without moments, the gap's dE/d ln V was on average 1.0 eV from the measured one and its dE/dP 7 meV per GPa, though a soft crystal's error per GPa can be many times that."}, "notes": ["The remaining notes are on the crystal's structure and ground state.", "The gap in r²SCAN is typically 20 to 30% too narrow, by our tests."], "caution": "Some of these results are doubtful; see the notes after them.", "structure": {"cell": {"a": 7.493, "c": 9.98}, "sites": [["Li", "6c", 0.0415, 0.234, 0], ["Ca", "6c", 0.0157, 0.533, 0.2226], ["P", "2a", 0, 0, 0.245], ["P", "2b", "1/3", "2/3", 0.5002], ["P", "2b", "1/3", "2/3", 0.9287], ["O", "2a", 0, 0, 0.3998], ["O", "2b", "1/3", "2/3", 0.0829], ["O", "2b", "1/3", "2/3", 0.3452], ["O", "6c", 0.1036, 0.8786, 0.1917], ["O", "6c", 0.1646, 0.4589, 0.5543], ["O", "6c", 0.2144, 0.4464, 0.8718]], "relaxed_in": "r²SCAN", "starting_structure": "a measured one from the Crystallography Open Database"}, "values": {"gap_slope_with_pressure_meV_per_GPa": null, "gap_slope_with_log_volume_eV": null, "least_direct_gap_slope_with_log_volume_eV": null, "hydrostatic_bulk_modulus_GPa": null}, "ground_state": {"method": "r²SCAN", "program": "dft", "energy_above_hull_meV_per_atom": 4, "band_gap_eV": 5.79, "magnetic_order": "none"}, "notes_on_the_results": {"notes": ["Under pressure the structure rearranges, with atoms moving by up to 0.18 Å, so the numbers that follow may be far off, and don't count as results. With 2% less and more volume (steps of 0.02 in ln V), and the shape and atoms relaxed, the pressure changes by +0.98 and −1.02 GPa, which is a bulk modulus of 50.0 GPa. Each 1% of volume changes a by 0.45% and c by 0.11%. The r²SCAN gap changes by −116 meV when squeezed and by +79 meV when stretched. Those make no single slope. The squeezed side alone gives a dE/d ln V of 5.82 eV and the stretched side 3.93, and neither counts as a result. The least direct gap changes by −116 meV when squeezed and by +79 meV when stretched. Those make no single slope. The squeezed side alone gives a dE/d ln V of 5.82 eV and the stretched side 3.93, and neither counts as a result."]}, "run_times": {"this_property": ["r²SCAN relaxation in a fixed cell, 5 runs (42 atoms, 81 k-points): from 24 s (2 steps) to 75 s (7 steps) on 16 vCPUs (AMD EPYC), summing to 4.3 min.", "r²SCAN single point with band energies, 3 runs (42 atoms, 3×3×3 k-mesh, bands at 18 k-points): 10 to 17 s each on 16 vCPUs (AMD EPYC), summing to 43 s.", "Together these used 81 vCPU-minutes."]}}